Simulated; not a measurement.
{"formula": "ScPSe2S2", "space_group": "P-1", "property": "lattice thermal conductivity", "of": {"temperature_K": 300}, "method": {"name": "the phonons' Boltzmann equation with three-phonon, four-phonon and isotope scattering, and wave-like tunnelling between branches, on forces from r²SCAN+rVV10", "program": "The DFT code, phono3py 4.13 and FourPhonon 1.3, with our own scripts for the force constants", "known_error": "In our test of r²SCAN+rVV10 near 300 K on 14 crystals of layers or chains, and none of molecules, it was typically a factor of 1.4 from the measured value, and mostly too high."}, "notes": ["Se and S are ordered here on sites with like surroundings, over which a real sample may mix them at random. The conductivity is the ordered model's. Scattering by disorder is left out, so the disordered alloy's may be several times lower, above all where it mixes unlike masses.", "The conductivity is a mean over directions, for the perfect lattice as it is at 0 K, whether or not that survives to this temperature.", "The force constants were fitted to the forces in 142 randomly displaced supercells, with Born charges found by perturbation theory with r²SCAN.", "Across weak bonds the value is the least sure: in three layered crystals, other random supercells moved it by 11 to 24%, and the ratio of the best direction to the worst by up to 37%.", "The strongest bonds set the cubic forces' share, which says little of a loosely held atom.", "The carriers' medians are weighted by the heat that each mode carries, and that of the free path needn't be the product of the other two. These medians follow whichever modes still carry the heat, so more scattering can raise them.", "The carriers' speed along a direction is only its part that way, and the figures that name no direction are of the mean.", "Branches are counted from the lowest at each wavevector.", "The phonons' mesh has 729 wavevectors, and a listed mode's share of the heat is that of all its equivalent wavevectors together. The modes nearest Γ also stand for the longer waves that the mesh misses, so their shares, and those of the lowest frequencies, depend on the mesh.", "Tunnelling between branches is in the conductivity, and is left out of the shares of the heat and of the medians.", "An element's sites are numbered in the order in which the structure lists them.", "Wavevectors q are in the reciprocal axes of the conventional cell.", "The remaining notes are on the crystal's structure and ground state.", "The gap in r²SCAN+rVV10 is typically 20 to 30% too narrow, by our tests."], "values": {"conductivity_W_per_m_K": 2.2, "conductivity_by_axis_W_per_m_K": {"a": 3.4, "b": 2.4, "c": 0.84}, "principal_conductivities_W_per_m_K": [0.82, 2.4, 3.5], "isotopically_pure_conductivity_W_per_m_K": 2.3, "conductivity_in_100_nm_grains_W_per_m_K": 1.6, "conductivity_by_axis_within_one_100_nm_grain_W_per_m_K": {"a": 2.5, "b": 1.8, "c": 0.57}, "frequency_below_which_heat_is_carried_in_100_nm_grains_cm-1": {"50%": 43, "90%": 123}, "percent_of_heat_by_the_lowest_three_branches_in_100_nm_grains": 71, "lattice_thermal_diffusivity_mm2_per_s": 1.5, "isochoric_heat_capacity_MJ_per_m3_K": 1.54, "heat_carriers": {"median_free_path_nm": 30, "median_speed_km_per_s": 2.0, "median_lifetime_ps": 12, "percent_of_heat_capacity_that_carries_half_the_heat": 1.0}, "heat_carriers_along_the_best_direction": {"median_speed_km_per_s": 1.9, "median_lifetime_ps": 12, "percent_of_heat_capacity_that_carries_half_the_heat": 0.69}, "heat_carriers_along_the_worst_direction": {"median_speed_km_per_s": 1.2, "median_lifetime_ps": 21, "percent_of_heat_capacity_that_carries_half_the_heat": 0.26}, "frequency_below_which_heat_is_carried_cm-1": {"50%": 36, "90%": 102}, "percent_of_heat_by_frequency_cm-1": {"0 to 20": 15, "20 to 40": 41, "40 to 60": 21, "60 to 80": 8, "80 to 100": 5, "100 to 120": 3, "120 to 140": 2, "140 to 160": 1, "over 160": 4}, "percent_of_heat_by_branch": {"1": 21, "2": 28, "3": 29, "4": 5, "5": 3, "6": 2, "7 to 36": 12}, "modes_that_carry_the_most_heat": [{"branch": 3, "at": "q = (1/9, 0, 0)", "equivalent_wavevectors": 2, "frequency_cm-1": 31, "speed_km_per_s": 5.0, "lifetime_ps": 27, "percent_of_heat": 2.5}, {"branch": 3, "at": "q = (1/9, 0, 1/9)", "equivalent_wavevectors": 2, "frequency_cm-1": 31, "speed_km_per_s": 4.6, "lifetime_ps": 31, "percent_of_heat": 2.0}, {"branch": 3, "at": "q = (0, 1/9, 0)", "equivalent_wavevectors": 2, "frequency_cm-1": 25, "speed_km_per_s": 4.1, "lifetime_ps": 31, "percent_of_heat": 1.8}, {"branch": 2, "at": "q = (0, 1/9, 0)", "equivalent_wavevectors": 2, "frequency_cm-1": 13, "speed_km_per_s": 3.2, "lifetime_ps": 48, "percent_of_heat": 1.7}, {"branch": 3, "at": "q = (0, 0, 1/9)", "equivalent_wavevectors": 2, "frequency_cm-1": 15, "speed_km_per_s": 2.8, "lifetime_ps": 52, "percent_of_heat": 1.4}, {"branch": 3, "at": "q = (1/9, 0, −1/9)", "equivalent_wavevectors": 2, "frequency_cm-1": 35, "speed_km_per_s": 4.7, "lifetime_ps": 19, "percent_of_heat": 1.3}, {"branch": 3, "at": "q = (0, 1/9, 1/9)", "equivalent_wavevectors": 2, "frequency_cm-1": 26, "speed_km_per_s": 3.6, "lifetime_ps": 31, "percent_of_heat": 1.2}, {"branch": 3, "at": "q = (1/9, −1/9, 0)", "equivalent_wavevectors": 2, "frequency_cm-1": 40, "speed_km_per_s": 4.6, "lifetime_ps": 20, "percent_of_heat": 1.1}], "heat_capacity_weighted_anharmonic_linewidth_percent_of_frequency": 2.0, "cubic_forces_at_classical_thermal_displacements_percent_of_harmonic": 17, "four_phonon_percent_of_heat_carrying_phonons_scattering": 6, "tunnelling_percent_of_conductivity": 5}, "structure": {"cell": {"a": 6.354, "b": 6.606, "c": 6.871, "alpha": 86.88, "beta": 89.64, "gamma": 80.6}, "sites": [["Sc", "2i", 0.2081, 0.19, 0.062], ["P", "2i", 0.3057, 0.769, 0.8077], ["Se", "2i", 0.1092, 0.5264, 0.7731], ["Se", "2i", 0.4174, 0.2622, 0.3793], ["S", "2i", 0.0745, 0.0243, 0.7521], ["S", "2i", 0.406, 0.7862, 0.09]], "relaxed_in": "r²SCAN+rVV10", "starting_structure": "a calculated one from the Open Quantum Materials Database"}, "ground_state": {"method": "r²SCAN+rVV10", "program": "dft", "energy_above_hull_meV_per_atom": 5, "magnetic_order": "none"}, "notes_on_the_results": {"notes": ["The direction of the lowest principal value lies 4° from the normal to a and b.", "The conductivity would be 7% higher without four-phonon scattering, and 1% lower in the relaxation-time approximation.", "Our own correction for the longest sound waves, which phono3py's mesh samples poorly, gives 11% of the conductivity.", "The grains' walls are taken to scatter every phonon. The conductivity in grains includes 0.12 W/(m K) of tunnelling, which was calculated again with the walls' scattering added to the modes' widths. The values by axis within one grain include tunnelling.", "Tunnelling isn't calculated again for the mean values without four-phonon scattering and with one isotope of each element, but is held at 0.12 W/(m K).", "By the fitted force constants, the lowest optical mode at Γ is 69 cm⁻¹, moving the atoms mostly along b, with 80% of its kinetic energy on Se (65% on Se2 and 15% on Se1) and 12% on S; and the lowest mode of the waves that double the cell, at q = (0, 0, 1/2), is 24 cm⁻¹, moving the atoms mostly along b, with 44% of its kinetic energy on Se (33% on Se1 and 11% on Se2), 26% on S (13% on S1 and 13% on S2), 19% on Sc and 11% on P. Under 40 cm⁻¹ the fit can be off by tens of cm⁻¹, and can hide a weak instability. A mode can be low because its atoms are heavy, so these shares needn't show which atom is held most loosely.", "A separate calculation of its harmonic spectrum, by frozen waves, found no imaginary mode at its own wavevectors."]}, "run_times": {"this_property": ["Drawing of randomly displaced supercells: 1 s on 4 vCPUs (AMD EPYC).", "r²SCAN+rVV10 single point, 146 runs: from 8 s (36 atoms, 2×2×2 k-mesh) to 46 s (60 atoms, 12 k-points) on 16 vCPUs (Intel Xeon), summing to 44 min.", "r²SCAN DFPT permittivity and Born charges with their ground state (12 atoms, 60 k-points, further k-points of its own for the field's response): 41 s on 16 vCPUs (Intel Xeon).", "phono3py and FourPhonon, phonon Boltzmann transport with three-phonon scattering and randomly sampled four-phonon processes, after a fit of force constants to given forces (12 atoms, 729 three-phonon q-points): 8.2 min on 16 vCPUs (AMD EPYC).", "Together these used 14 vCPU-hours."]}}